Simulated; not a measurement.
{"formula": "Cs9Tl4O3", "space_group": "I23", "property": "surface energy and work function", "of": {"face": "(1 1 0)", "terminations": ["O (out of TlO), with Cs at 0.67 Å and Cs at 1.10 Å beneath it as cut", "Tl, with Tl (out of TlO) at 0.92 Å and Cs at 2.16 Å beneath it as cut"]}, "method": {"name": "r²SCAN on a slab", "program": "dft"}, "notes": ["The cut isn't flat, but goes round some atoms.", "The cut breaks 3.1 Cs–O (2.85 to 2.98 Å) and 3.1 Cs–Tl (4.04 Å) bonds per nm², for the two new faces together.", "The slab's two sides differ, so its energy and stress are their means, and any pair of numbers is in the order of the terminations.", "The slab is bare and stoichiometric. A learned potential (PET-OMat) chose its cut and starting positions, from which r²SCAN relaxed it, with its middle held.", "The values leave out spin–orbit coupling.", "The remaining notes are on the crystal's structure and ground state.", "The ground state's band edges weren't searched for again with spin–orbit coupling, so its gap with that may be too wide. The ground state's two gaps alone don't show whether spin–orbit coupling has inverted the bands.", "r²SCAN can give a metal moments that are too large, or that the real one lacks, and can choose the wrong order."], "caution": "Some of these results are doubtful; see the notes after them.", "structure": {"cell": {"a": 13.523}, "sites": [["Cs", "12d", 0.365, 0, 0], ["Cs", "24f", 0.0465, 0.2849, 0.3302], ["Tl", "8c", 0.0876, 0.0876, 0.0876], ["Tl", "8c", 0.3644, 0.3644, 0.3644], ["O", "12e", 0.1683, 0.5, 0]], "relaxed_in": "r²SCAN", "starting_structure": "a measured one from the Crystallography Open Database", "slab": {"atoms": 64, "thickness_A": 19.1, "surface_cell": {"a": 11.71, "b": 11.71, "gamma": 109.5}}}, "values": {"mean_surface_energy_J_per_m2": null, "work_function_eV": null}, "ground_state": {"method": "r²SCAN", "program": "dft", "energy_above_hull_meV_per_atom": 12, "magnetic_order": "ferromagnetic", "kind_of_order_is_decided_in_this_method": false}, "notes_on_the_results": {"notes": ["More than 3.5 Å below the face, neighbouring atoms move 0.5 Å against each other as the slab relaxes, so it may no longer be a piece of this crystal. So its figures are unreliable, and none is given as a value.", "The remaining notes are on the crystal's structure and ground state.", "The ground state's Fermi level lies about 0.5 eV below a gap of about 0.3 eV, with 4 holes between them for every 32 atoms.", "The moments vanish in a run with spin–orbit coupling, so the magnetic order that is given may exist only without it."], "on_the_method": {"known_error": "None applies, since it gives no value."}}, "run_times": {"this_property": ["The learned potential PET-OMat, first guess at the structure, which DFT may not use (32 atoms): 14 s on 4 vCPUs (AMD EPYC).", "The learned potential PET-OMat, screening and relaxations of candidate slabs, 4 runs: from 83 s (at most 96 atoms, 1 face) to 5.4 min (at most 96 atoms, 7 faces) on 16 vCPUs, summing to 13 min.", "r²SCAN relaxation in a fixed cell, 4 runs (64 atoms, spin-polarised, cell with vacuum): from 3.0 min (9 k-points, 6 steps) to 26 min (8 k-points, 13 steps) on 16 vCPUs, summing to 61 min.", "r²SCAN relaxation in a fixed cell, 2 runs (64 atoms, 16 k-points, spin-polarised, cell with vacuum): 12 min (9 steps) and 16 min (6 steps) on 32 vCPUs (Intel Xeon).", "r²SCAN single point, 9 runs (spin-polarised): from 3.0 min (32 atoms, 160 k-points) to 26 min (64 atoms, 25 k-points, cell with vacuum) on 16 vCPUs, summing to 83 min.", "r²SCAN single point with band energies (64 atoms, 15 k-points, bands at 10 k-points, spin-polarised, cell with vacuum): 42 min on 16 vCPUs (Intel Xeon).", "Together these used 68 vCPU-hours.", "These runs were for 6 cuts of its faces together."]}}